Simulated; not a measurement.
{"series": "The intrinsic stacking fault on (1 1 1) in zinc-blende CdTe with a guest on a twelfth of the sites of Cd", "what_changes": "the guest", "about": "These values are gathered from the members' own records, and the series may have further members that aren't given here. A pair of members is compared in the methods that have both. The methods disagree on it if two put it in opposite orders, each by more than any stated margin, and it's otherwise too close to tell if one is within that margin. Signs are counted likewise. A percentage is null where the mean size is within the margin. Agreement between methods doesn't show that they're right.", "quantities": [{"quantity": "the fault's energy, in mJ/m²", "methods_and_checks": ["r²SCAN relaxed a member in our DFT code, with plane waves and PAW, and any other functional is a single point on that structure, scaled to its own volume but for HSE06 and TASK. The changes from the pure host missed their check against six measured alloys, of Cu, Ag, Ni and Ge. All fell, as measured, but five fell too far, and the median error was 91% (19 mJ/m²). In Cu that can take the energy below zero, where the measured ones stay positive. The one semiconductor was GeSi, whose measured change is within its own error. Real alloys needn't be random."], "members": [{"member": "none", "r2SCAN": 9.0, "HSE06": 9.0, "PBEsol": 11.3, "r2SCAN in VASP": 9.3}, {"member": "Zn", "note": "Its 3 quasirandom cells span 0.1 mJ/m².", "r2SCAN": 10.0, "HSE06": 9.8, "PBEsol": 12.2}], "agreement": {"margin": 3.0, "all methods": {"on_each_member's_sign": {"agree": 2, "disagree": 0}, "on_each_pair's_order": {"agree": 0, "disagree": 0, "too_close_to_tell": 1}}, "HSE06 against r2SCAN": {"on_each_member's_sign": {"agree": 2, "disagree": 0}, "on_each_pair's_order": {"agree": 0, "disagree": 0, "too_close_to_tell": 1}, "mean_difference": -0.1, "mean_absolute_difference_as_percent_of_the_mean_size": 1.1, "mean_absolute_difference_in_changes_between_members_as_percent_of_their_mean_size": null}, "PBEsol against r2SCAN": {"on_each_member's_sign": {"agree": 2, "disagree": 0}, "on_each_pair's_order": {"agree": 0, "disagree": 0, "too_close_to_tell": 1}, "mean_difference": 2.25, "mean_absolute_difference_as_percent_of_the_mean_size": 23.7, "mean_absolute_difference_in_changes_between_members_as_percent_of_their_mean_size": null}}}]}